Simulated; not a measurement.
{"step": "CHNH* → CH* + NH*", "face": "θ-CuAl₂(101)", "about": "Part of a network of reactions for the thermal atomic layer deposition of CuAl2 on itself. The slab was cut from the crystal at rev-vdW-DF2's lattice (a = 6.044, c = 4.870 Å), and is 6.3 Å thick, with its lowest 42% of atoms held and Al and Cu outermost. In rev-vdW-DF2 its surface energy is 20% above that of the lowest face that was tried, (001), at chemical potentials midway between those of the film's equilibria with its two neighbouring solids. In rev-vdW-DF2's tests of this slab with Cl, CO and an adatom, a finer k-mesh than the energies' moved an energy of adsorption by up to 0.03 eV (2.5%), a wider cell (where the site was the same) by 0.01 eV (1.1%), and more held layers by 0.11 eV (10.4%), where the percentages are of those energies' mean size. By rev-vdW-DF2's static energies this ending would take up more Al even at the film's Al-poor limit, so a lone fragment here binds to a face that would probably be partly covered. The film is taken to be this form of the crystal, though it may grow in another, or be amorphous.", "method": "Plane-wave PAW DFT in our DFT code. rev-vdW-DF2 made the structures and vibrations, from starts that learned potentials proposed, and r²SCAN+rVV10, optB88-vdW and RPBE are single points on those structures. optB88-vdW is close kin to rev-vdW-DF2, so their agreement shows little, and RPBE has no dispersion, so it binds large fragments too weakly. A star marks what is adsorbed. Each fragment is alone in its cell on a clean face, where a film that grows is crowded and rough. Energies are electronic, with no zero-point energy unless they say so. The slab is Al48Cu24, with its lowest 30 atoms held, in a cell of 1.41 nm² by 22.5 Å, with a dipole correction. Its k-mesh is 2×2 shifted for structures and 3×3 shifted for energies, which are extrapolated from a Gaussian smearing of 0.2 eV. Each energy had a search for lower electronic states. rev-vdW-DF2's also tested for a magnet, and the other methods have spin only where it found one. Wavenumbers are with the slab held still, so by the reduced mass the stretch of a bond to one of its atoms is too low, by up to about half where that atom is much the lighter. Reactants and products are each at their lowest found, and apart, from runs that aren't among those timed here. Atoms count as bonded within 1.22 times the sum of their covalent radii plus 0.1 Å, and hollows of different stacking aren't told apart.", "search": "The learned potential PET-MAD began 18 scans and 40 guesses with the bonds half made, and refined the lowest, which it also tried at 24 other places. Another learned potential climbed from 32 copies of the lowest tops. DFT tried 4 of the lowest paths, and a lower one may exist. Moves between sites and conformers are taken to be faster than the step. One calculator jumped between all these structures, which is the likely cause of any warning on its trajectory's energy.", "known_errors": ["Against 15 barriers of small molecules on Ru, Rh, Ir and NiAl, derived from measurements (three are those of functionals that match molecular beams, one of them RPBE), the mean absolute error was 0.41 eV (46% of the mean size) in rev-vdW-DF2, 0.50 (55%) in r²SCAN+rVV10, 0.35 (39%) in optB88-vdW and 0.16 (18%) in RPBE. On average rev-vdW-DF2 put the 7 from the gas 0.56 eV (77%) too low, the 5 splittings on the surface 0.29 eV (31%) too low and the 3 recombinations 0.28 eV (22%) too high. In rev-vdW-DF2, 29 differences between them of over 0.2 eV (0.87 on average) were 58% off, and 86% had the right sign. So rev-vdW-DF2 missed our pass mark (0.2 eV and 25%, with differences under 50% off and 85% right in sign). RPBE met it. Trends between faces are barely tested. No measured case had a halogen, a precursor or a large ligand, or was on Mo or a silicide.", "A random 162 steps were searched again on PET-MAD alone, about three times as hard and from another seed. In rev-vdW-DF2 its top was over 0.1 eV lower (about 14% of a typical barrier) in 24, and that much higher in 11. Only 10 of the lower ones were converged saddles that lead to the products, and those were at most 0.5 eV lower.", "As a test of the program alone, VASP made r²SCAN+rVV10 single points on the same structures for 1099 steps of smaller fragments without spin. Its barriers differed from our DFT code's by a mean 0.004 eV (0.6% of their mean size), and by at most 0.03."], "outcome": "The top is a saddle that was converged on DFT's forces, with a negative curvature along its mode. DFT relaxations from its two sides gave the structures before and after it. Those could stop at 0.05 eV/Å, so either may be a shelf and no true minimum.", "top_above_the_reactants_eV": {"rev-vdW-DF2": 1.31, "r²SCAN+rVV10": 1.32, "optB88-vdW": 1.25, "RPBE": 1.59, "range": "0.34 eV, 25% of their mean size (0.07 eV without RPBE)"}, "reaction_energy_eV": {"rev-vdW-DF2": -0.44, "r²SCAN+rVV10": -0.4, "optB88-vdW": -0.53, "RPBE": -0.3, "range": "0.23 eV, 55% of their mean size (0.13 eV without RPBE)", "signs": "agree"}, "rates": {"about": "By transition-state theory, at kT/h over the highest in free energy of the top and the two sides, with no tunnelling, diffusion or count of equivalent paths. Where two fragments meet, a constant is per site, and is to be multiplied by both coverages. The adsorbate's atoms vibrate harmonically on a rigid slab, with imaginary modes and those under 50 cm⁻¹ raised to that, which understates the entropy of what is loosely bound.", "°C": [200, 300, 400], "forward": {"rev-vdW-DF2_zero_point_change_to_the_top_eV": -0.11, "rev-vdW-DF2_prefactor_over_the_top_at_300_°C_per_s": "5.6e+12", "log10_rate_constant_per_s": {"rev-vdW-DF2": [-0.2, 2.1, 3.8], "r²SCAN+rVV10": [-0.2, 2.1, 3.7], "optB88-vdW": [0.5, 2.7, 4.2], "RPBE": [-3.1, -0.3, 1.7], "range": [3.6, 3.0, 2.5], "range_without_RPBE": [0.7, 0.6, 0.5]}}, "backward": {"rev-vdW-DF2_zero_point_change_to_the_top_eV": -0.04, "rev-vdW-DF2_prefactor_over_the_top_at_300_°C_per_s": "1.0e+13", "log10_rate_constant_per_s": {"rev-vdW-DF2": [-5.3, -2.1, 0.2], "r²SCAN+rVV10": [-5.0, -1.8, 0.5], "optB88-vdW": [-5.7, -2.4, 0.0], "RPBE": [-6.8, -3.3, -0.8], "range": [1.8, 1.5, 1.3], "range_without_RPBE": [0.7, 0.6, 0.5]}}}, "in_rev-vdW-DF2": {"apart": {"CHNH*": "C to 1 Al and 1 Cu; N to 1 Al and 1 Cu", "CH*": "C to 3 Al and 1 Cu", "NH*": "N to 2 Al and 1 Cu"}, "along_the_path": {"before": {"eV_against_the_top_on_the_structures_mesh": -0.89, "parting_C1–N3_Å": 1.51, "bonded": "C to 2 Al and 1 Cu; N to 2 Al"}, "top": {"eV_against_the_top_on_the_structures_mesh": 0.0, "parting_C1–N3_Å": 2.1, "bonded": "C to 2 Al and 1 Cu; N to 3 Al"}, "after": {"eV_against_the_top_on_the_structures_mesh": -1.15, "parting_C1–N3_Å": 2.73, "bonded": "C to 2 Al and 1 Cu; N to 3 Al"}}, "at_the_top": {"bonds_to_the_slab_Å": {"C1–Cu(s)": [1.91], "C1–Al(s)": [1.96, 2.25], "N3–Al(s)": [1.9, 1.98, 2.1]}, "own_bonds_Å": {"C1–H2": 1.1, "N3–H4": 1.03}, "bader_charge_e": -2.43, "bader_charges_e": {"C1": -1.1, "H2": 0.07, "N3": -1.75, "H4": 0.35}, "work_function_eV": {"clean": 4.6, "with_it": 4.41}, "d_band_centre_of_the_bonded_atoms_when_clean_eV": -3.3, "largest_move_of_a_slab_atom_Å": 0.52, "wavenumbers_cm-1": "323i 232 359 417 483 509 665 773 784 854 3011 3302", "structure_Å": "C1 0.00 0.00 0.91; H2 -0.26 -0.35 1.92; N3 -0.07 -1.81 -0.13; H4 -0.09 -2.52 0.61; Al(s) -1.66 -0.81 -0.36; Cu(s) -0.40 1.43 -0.28; Al(s) 1.63 -0.59 0.00; Al(s) 0.71 -2.56 -1.80"}}, "run_times": ["a search for a fragment's poses with the learned potential PET-MAD (76 atoms): 179 s on 16 vCPUs (Intel Xeon).", "a search for a step's saddles with the learned potential PET-MAD (76 atoms): 719 s on 16 vCPUs (Intel Xeon).", "rev-vdW-DF2 search for a saddle and its ends in our DFT code, with the learned potential PET-MAD choosing the steps, 2 runs (76 atoms): 730 to 897 s each on 16 vCPUs (AMD EPYC, Intel Xeon).", "rev-vdW-DF2 relaxation of a slab in our DFT code (72 atoms): 53 s on 16 vCPUs (Intel Xeon).", "rev-vdW-DF2 single point on a slab in our DFT code, with a search for lower electronic states, 3 runs (72 to 76 atoms): 18 to 798 s each on 16 vCPUs (AMD EPYC, Intel Xeon).", "r²SCAN+rVV10 single point on a slab in our DFT code, with a search for lower electronic states, 2 runs (72 to 76 atoms): 152 to 193 s each on 16 vCPUs (Intel Xeon).", "optB88-vdW single point on a slab in our DFT code, with a search for lower electronic states, 2 runs (72 to 76 atoms): 28 to 55 s each on 16 vCPUs (AMD EPYC, Intel Xeon).", "RPBE single point on a slab in our DFT code, with a search for lower electronic states, 2 runs (72 to 76 atoms): 21 to 104 s each on 16 vCPUs (AMD EPYC).", "searches for saddles and their ends with a learned potential, and not DFT (76 atoms): 8 s on one shared H100.", "rev-vdW-DF2 force constants of an adsorbate by finite differences in our DFT code (76 atoms): 232 s on 16 vCPUs (AMD EPYC)."]}